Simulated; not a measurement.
{"step": "cyclo[C(CH2CH3)(SiI)CHCHCHCH]* → cyclo[C(CH2CH3)(Si)CHCHCHCH]* + I*", "face": "CoSi₂(111)", "about": "Part of a network of reactions for the thermal atomic layer deposition of CoSi2 on itself. The slab was cut from the crystal at rev-vdW-DF2's lattice (a = 5.349 Å), and is 10.7 Å thick, with its lowest 50% of atoms held and Si outermost. In rev-vdW-DF2 it had the lowest surface energy of 18 endings of 9 low-index faces that aren't polar, each in its smallest cell, at chemical potentials midway between those of the film's equilibria with its two neighbouring solids. In rev-vdW-DF2's tests of this slab with Cl, CO and an adatom, a finer k-mesh than the energies' moved an energy of adsorption by up to 0.02 eV (1.6%), a wider cell (where the site was the same) by 0.01 eV (1.2%), and more held layers by 0.09 eV (7.5%), where the percentages are of those energies' mean size.", "method": "Plane-wave PAW DFT in our DFT code. rev-vdW-DF2 made the structures and vibrations, from starts that learned potentials proposed, and r²SCAN+rVV10, optB88-vdW and RPBE are single points on those structures. optB88-vdW is close kin to rev-vdW-DF2, so their agreement shows little, and RPBE has no dispersion, so it binds large fragments too weakly. A star marks what is adsorbed. Each fragment is alone in its cell on a clean face, where a film that grows is crowded and rough. Energies are electronic, with no zero-point energy unless they say so. The slab is Co36Si72, with its lowest 54 atoms held, in a cell of 1.12 nm² by 30 Å, with a dipole correction. Its k-mesh is 2×2 shifted for structures and 3×3 shifted for energies, which are extrapolated from a Gaussian smearing of 0.2 eV. Each energy had a search for lower electronic states. rev-vdW-DF2's also tested for a magnet, and the other methods have spin only where it found one. Wavenumbers are with the slab held still, so by the reduced mass the stretch of a bond to one of its atoms is too low, by up to about half where that atom is much the lighter. Reactants and products are each at their lowest found, and apart, from runs that aren't among those timed here. Atoms count as bonded within 1.22 times the sum of their covalent radii plus 0.1 Å, and hollows of different stacking aren't told apart.", "search": "The learned potential PET-MAD began 18 scans and 40 guesses with the bonds half made, and refined the lowest, which it also tried at 24 other places. Another learned potential climbed from 32 copies of the lowest tops. DFT tried 4 of the lowest paths, and a lower one may exist. Moves between sites and conformers are taken to be faster than the step. One calculator jumped between all these structures, which is the likely cause of any warning on its trajectory's energy.", "known_errors": ["Against 15 barriers of small molecules on Ru, Rh, Ir and NiAl, derived from measurements (three are those of functionals that match molecular beams, one of them RPBE), the mean absolute error was 0.41 eV (46% of the mean size) in rev-vdW-DF2, 0.50 (55%) in r²SCAN+rVV10, 0.35 (39%) in optB88-vdW and 0.16 (18%) in RPBE. On average rev-vdW-DF2 put the 7 from the gas 0.56 eV (77%) too low, the 5 splittings on the surface 0.29 eV (31%) too low and the 3 recombinations 0.28 eV (22%) too high. In rev-vdW-DF2, 29 differences between them of over 0.2 eV (0.87 on average) were 58% off, and 86% had the right sign. So rev-vdW-DF2 missed our pass mark (0.2 eV and 25%, with differences under 50% off and 85% right in sign). RPBE met it. Trends between faces are barely tested. No measured case had a halogen, a precursor or a large ligand, or was on Mo or a silicide.", "A random 162 steps were searched again on PET-MAD alone, about three times as hard and from another seed. In rev-vdW-DF2 its top was over 0.1 eV lower (about 14% of a typical barrier) in 24, and that much higher in 11. Only 10 of the lower ones were converged saddles that lead to the products, and those were at most 0.5 eV lower.", "As a test of the program alone, VASP made r²SCAN+rVV10 single points on the same structures for 1099 steps of smaller fragments without spin. Its barriers differed from our DFT code's by a mean 0.004 eV (0.6% of their mean size), and by at most 0.03."], "outcome": "The top is a saddle that was converged on DFT's forces, with a negative curvature along its mode. DFT relaxations from its two sides gave the structures before and after it. Those could stop at 0.05 eV/Å, so either may be a shelf and no true minimum.", "top_above_the_reactants_eV": {"rev-vdW-DF2": 0.37, "r²SCAN+rVV10": 0.43, "optB88-vdW": 0.41, "RPBE": 0.16, "range": "0.27 eV, 79% of their mean size (0.06 eV without RPBE)"}, "reaction_energy_eV": {"rev-vdW-DF2": -0.37, "r²SCAN+rVV10": -0.52, "optB88-vdW": -0.22, "RPBE": -0.92, "range": "0.70 eV, 138% of their mean size (0.30 eV without RPBE)", "signs": "agree"}, "rates": {"about": "By transition-state theory, at kT/h over the highest in free energy of the top and the two sides, with no tunnelling, diffusion or count of equivalent paths. Where two fragments meet, a constant is per site, and is to be multiplied by both coverages. The adsorbate's atoms vibrate harmonically on a rigid slab, with imaginary modes and those under 50 cm⁻¹ raised to that, which understates the entropy of what is loosely bound.", "°C": [200, 300, 400], "forward": {"rev-vdW-DF2_zero_point_change_to_the_top_eV": 0.0, "rev-vdW-DF2_prefactor_over_the_top_at_300_°C_per_s": "9.7e+13", "log10_rate_constant_per_s": {"rev-vdW-DF2": [10.0, 10.7, 11.3], "r²SCAN+rVV10": [9.3, 10.2, 10.8], "optB88-vdW": [9.5, 10.4, 11.0], "RPBE": [12.2, 12.6, 12.8], "range": [2.9, 2.4, 2.0], "range_without_RPBE": [0.7, 0.5, 0.5]}}, "backward": {"rev-vdW-DF2_zero_point_change_to_the_top_eV": -0.01, "rev-vdW-DF2_prefactor_over_the_top_at_300_°C_per_s": "2.2e+12", "log10_rate_constant_per_s": {"rev-vdW-DF2": [4.6, 5.9, 6.9], "r²SCAN+rVV10": [2.3, 4.0, 5.3], "optB88-vdW": [5.8, 6.9, 7.7], "RPBE": [1.0, 3.0, 4.4], "range": [4.8, 3.9, 3.3], "range_without_RPBE": [3.5, 2.9, 2.4]}}}, "in_rev-vdW-DF2": {"apart": {"cyclo[C(CH2CH3)(SiI)CHCHCHCH]*": "Si to 1 Co and 1 Si; C to 1 Si (×2)", "cyclo[C(CH2CH3)(Si)CHCHCHCH]*": "Si to 3 Co and 4 Si", "I*": "I to 1 Co and 1 Si"}, "along_the_path": {"before": {"eV_against_the_top_on_the_structures_mesh": -0.01, "parting_Si9–I10_Å": 3.01, "bonded": "Si to 1 Co and 2 Si; I to 1 Co and 2 Si"}, "top": {"eV_against_the_top_on_the_structures_mesh": 0.0, "parting_Si9–I10_Å": 3.22, "bonded": "Si to 1 Co and 2 Si; I to 1 Co and 1 Si"}, "after": {"eV_against_the_top_on_the_structures_mesh": -0.12, "parting_Si9–I10_Å": 4.01, "bonded": "Si to 1 Co and 2 Si; I to 1 Co and 1 Si"}}, "at_the_top": {"bonds_to_the_slab_Å": {"Si9–Co(s)": [2.18], "Si9–Si(s)": [2.41, 2.63], "I10–Co(s)": [2.67], "I10–Si(s)": [2.82]}, "own_bonds_Å": {"C1–C5": 1.53, "C5–C8": 1.54, "C8–Si9": 1.98, "C8–C11": 1.5, "C11–C13": 1.37, "C13–C15": 1.45, "C8–C17": 1.48, "C15–C17": 1.38}, "bader_charge_e": 0.03, "bader_charges_e": {"C1": 0.03, "C5": 0.07, "C8": -0.54, "Si9": 0.79, "I10": -0.25, "C11": -0.09, "C13": -0.03, "C15": -0.07, "C17": -0.07}, "work_function_eV": {"clean": 5.15, "with_it": 4.17}, "d_band_centre_of_the_bonded_atoms_when_clean_eV": -1.26, "largest_move_of_a_slab_atom_Å": 0.21, "wavenumbers_cm-1": "22 40 42 47 53 86 100 117 130 161 174 208 222 245 284 392 453 561 576 699 730 751 794 803 845 892 906 952 1007 1019 1052 1068 1073 1135 1176 1249 1266 1308 1368 1368 1414 1437 1443 1454 1508 2924 2944 2956 3007 3018 3104 3116 3132 3136", "structure_Å": "C1 0.00 0.00 4.30; H2 -0.45 -0.16 3.31; H3 0.63 -0.87 4.52; H4 -0.81 0.02 5.04; C5 0.81 1.30 4.37; H6 0.14 2.17 4.36; H7 1.36 1.33 5.32; C8 1.85 1.44 3.25; Si9 1.12 2.04 1.52; I10 -2.05 2.22 2.07; C11 2.86 2.54 3.35; H12 2.62 3.56 3.62; C13 4.10 2.04 3.05; H14 5.03 2.61 3.01; C15 3.98 0.63 2.77; H16 4.81 -0.04 2.52; C17 2.67 0.25 2.90; H18 2.26 -0.75 2.74; Co(s) 1.50 1.69 -0.60; Si(s) -0.39 0.54 -0.02; Si(s) 1.42 4.03 0.18; Co(s) -2.29 1.73 -0.54; Si(s) -2.33 4.04 -0.06"}}, "doubts": ["Some of these results are doubtful; see the notes after them."], "notes_on_the_results": {"doubts": ["On a rigid slab the saddle has no imaginary mode, so its lowest one is left out of the rates."]}, "run_times": ["a search for a fragment's poses with the learned potential PET-MAD (126 atoms): 1,304 s on 16 vCPUs (AMD EPYC).", "a search for a step's saddles with the learned potential PET-MAD (126 atoms): 1,385 s on 16 vCPUs (AMD EPYC).", "rev-vdW-DF2 search for a saddle and its ends in our DFT code, with the learned potential PET-MAD choosing the steps, 2 runs (126 atoms): 351 to 1,065 s each on 16 vCPUs (AMD EPYC).", "rev-vdW-DF2 relaxation of a slab in our DFT code (108 atoms): 32 s on 16 vCPUs (AMD EPYC).", "rev-vdW-DF2 single point on a slab in our DFT code, with a search for lower electronic states, 3 runs (108 to 126 atoms): 27 to 561 s each on 16 vCPUs (AMD EPYC, Intel Xeon).", "r²SCAN+rVV10 single point on a slab in our DFT code, with a search for lower electronic states, 2 runs (108 to 126 atoms): 159 to 368 s each on 16 vCPUs (AMD EPYC).", "optB88-vdW single point on a slab in our DFT code, with a search for lower electronic states, 2 runs (108 to 126 atoms): 43 to 128 s each on 16 vCPUs (AMD EPYC, Intel Xeon).", "RPBE single point on a slab in our DFT code, with a search for lower electronic states, 2 runs (108 to 126 atoms): 38 to 123 s each on 16 vCPUs (AMD EPYC).", "searches for saddles and their ends with a learned potential, and not DFT (126 atoms): 26 s on one shared H100.", "rev-vdW-DF2 force constants of an adsorbate by finite differences in our DFT code, 3 runs (126 atoms): 1,025 to 1,491 s each on 16 vCPUs (Intel Xeon)."]}